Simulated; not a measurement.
{"formula": "Zn2V2O7", "space_group": "C2/c", "property": "a calculation that gave no result", "of": {"calculation": "a search for hops corrected by DFT", "settings": {"ion": "Zn", "by": "interstitial", "directions": 3}}, "method": {"name": "a search for hops corrected by DFT, for the crystal as relaxed in r²SCAN", "program": "UPET 0.3.1, and the DFT code"}, "notes": ["The remaining notes are on the crystal's structure and ground state.", "In our tests on thirteen oxides of pentavalent V, the gap in r²SCAN was from 13% narrower than the measured one to 30% wider, and more often wider."], "structure": {"cell": {"a": 7.47, "b": 8.262, "c": 10.1, "beta": 111.62}, "sites": [["Zn", "8f", 0.1773, 0.0744, 0.4791], ["V", "8f", 0.2436, 0.255, 0.7936], ["O", "4e", 0, 0.6879, 0.25], ["O", "8f", 0.1108, 0.096, 0.105], ["O", "8f", 0.2156, 0.2703, 0.3618], ["O", "8f", 0.2169, 0.4163, 0.1143]], "relaxed_in": "r²SCAN", "starting_structure": "a calculated one from the Materials Project"}, "ground_state": {"method": "r²SCAN", "program": "dft", "energy_above_hull_meV_per_atom": 0, "magnetic_order": "none"}, "notes_on_the_results": {"notes": ["No barrier is given for interstitial Zn in all three directions, since one candidate hop's saddle wasn't reached or wasn't sought, and the learned potential's rough energy halfway along it leaves open that this hop gives a lower path. The search ran in the learned potential PET-MAD, in a supercell of 88 atoms that repeats every 10.1 Å, with the crystal's lattice held. The interstitial is made by adding Zn²⁺, against a uniform background charge. As the potential relaxes it in this supercell, without DFT, the interstitial can rest in several forms. Form A is at (0.47, 0.01, 0.61), with 4 O at 1.91 to 2.02 Å and 1 Zn at 2.58 Å. Form B, which is 0.21 eV higher, is at (0.51, 0.06, 0.72), with 4 O at 1.91 to 2.09 Å and 3 V at 2.61 to 3.02 Å. Form C, which is 0.24 eV higher, is at (0.52, 0.08, 0.07), with 4 O at 1.87 to 2.18 Å and 3 V at 2.70 to 3.14 Å. Form D, which is 0.26 eV higher, is a pair of Zn atoms 3.04 Å apart that share one Zn site. Form E is 0.77 eV higher. In r²SCAN, form A is the lowest, and form D is 0.24 eV higher, form C is 0.25 eV higher, form B is 0.26 eV higher and form E is 0.75 eV higher. Energies are counted from the interstitial's lowest form, and the potential's values, in the same supercell, are in brackets. Those, and the lengths of the hops, come from structures that the potential relaxed and DFT didn't. The interstitial's hops calculated in r²SCAN are one from form A to form D, of 1.64 Å, with its saddle at 0.24 eV (0.24); one from form A to form C, of 0.97 Å, at 0.25 eV (0.25); one from form A to form B, of 1.77 Å, at 0.26 eV (0.23); one from form A to form C, of 1.90 Å, at 0.53 eV (0.55); one from form A to form C, in which 2 atoms move together, by 3.36 and 2.17 Å, at 0.75 eV (0.69). For the lowest interstitial and the saddle at 0.53 eV, DFT's energy is that of a structure which the potential relaxed and DFT didn't. The potential's own energies, on structures that it relaxed and DFT didn't, give 0.69 eV in this supercell. Taken as they stand, DFT's give a path in all three directions at 0.75 eV. That figure fails a check, so it may be far off, and doesn't count as a value. As the potential relaxes it, form B has equivalent places 0.7 Å apart, which the search counts as one. No saddle was sought for the step between them, so if the path needs that step, the barrier may be higher. In the supercell the potential has 0.55 eV for the saddle that limits its own easiest path, and on the same structures, with no atom moved, a second potential, PET-OMat, has 0.62 eV."]}, "run_times": {"this_calculation": ["The learned potential PET-MAD, relaxations and nudged elastic bands for an interstitial's hops (89 atoms, at least 30 paths, minima and saddles relaxed again with 265 atoms): 1.8 h on 16 vCPUs (Intel Xeon).", "The learned potential PET-MAD, finite-difference Hessian to precondition DFT's steps, 10 runs (89 atoms): 89 s to 2.2 min each on 4 vCPUs, summing to 17 min.", "r²SCAN single point, 18 runs (89 atoms, 1 k-point, charged cell): 21 to 37 s each on 4 vCPUs (AMD EPYC), summing to 8.4 min.", "Together these used 30 vCPU-hours."]}}